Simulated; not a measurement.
{"formula": "Y3CuSi2", "space_group": "Pnma", "property": "Bader charges", "method": {"name": "r²SCAN, with Bader's analysis of the density", "program": "our DFT code", "known_error": "In our tests on over 100 crystals, our DFT code's and VASP's mean charges of an element differed by 0.01 e in the median, and by about 0.3 e at most, in perchlorates, where our DFT code's match a calculation with all the electrons."}, "notes": ["Sites are numbered by element in the order of the structure's list, and are given only where an element's atoms differ by 0.05 e or more.", "A Bader charge is not an oxidation state: in a salt it's usually smaller, and in an alloy it also counts how the atoms share the space.", "Our own script averages the atoms' charges, and gives any maximum of the density on a bond between two like atoms of a non-metal or metalloid to those atoms.", "Electrons between the atoms, as in an electride, count as an atom's unless the density has a maximum there."], "structure": {"cell": {"a": 11.273, "b": 4.149, "c": 11.461}, "sites": [["Y", "4c", 0.0609, 0.25, 0.1227], ["Y", "4c", 0.2086, 0.25, 0.8031], ["Y", "4c", 0.3784, 0.25, 0.0607], ["Cu", "4c", 0.1324, 0.25, 0.3631], ["Si", "4c", 0.3066, 0.25, 0.4928], ["Si", "4c", 0.4738, 0.25, 0.8161]], "relaxed_in": "r²SCAN", "starting_structure": "a calculated one from the Alexandria database"}, "values": {"mean_charges_e": {"Y": 1.58, "Cu": -1.05, "Si": -1.84}, "charges_of_unlike_sites_e": {"Y1": 1.61, "Y2": 1.55, "Y3": 1.57, "Si1": -2.0, "Si2": -1.68}, "mean_basin_volumes_Å3": {"Y": 17.4, "Cu": 20.2, "Si": 30.9}}, "ground_state": {"method": "r²SCAN", "program": "our DFT code", "energy_above_hull_meV_per_atom": 0, "magnetic_order": "none"}, "run_times": {"this_property": ["Our DFT code, r²SCAN single point with Bader charges (24 atoms, 162 k-points): 31 s on 16 vCPUs (AMD EPYC)."]}}